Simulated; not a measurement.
{"formula": "AgInSeS", "space_group": "Cc", "property": "relaxed structure and formation energy", "method": {"name": "r²SCAN+rVV10", "program": "dft", "known_error": "On compounds with a large volume per atom in our tests, it missed measured formation enthalpies by 0.06 eV per atom and volumes by 1.7% on average. Its competing phases and elements may have used one too. Put on one zero, their energies agreed within 0.13 meV per atom in nine of ten, but about one magnetic run in fifty ended in another state."}, "notes": ["The hull is built from a list of measured and predicted phases of these elements, in the same method. Most of those were relaxed by a learned potential and then loosely by DFT, which in a few left the potential's cell as it was.", "In our tests the cohesive energies of 22 transition metals missed by 0.4 eV per atom on average, and a compound carries its elements' errors in proportion.", "The formation energy is relative to fcc Ag, fcc In, trigonal Se and orthorhombic S₈.", "r²SCAN+rVV10 puts Cu's and Ag's filled d levels too high, so such a compound's gap is typically 0.6 to 1.1 eV too narrow, and can close."], "caution": "Some of these results are doubtful; see the notes after them.", "values": {"formation_energy_eV_per_atom": -0.525, "energy_above_hull_meV_per_atom": 5, "cohesive_energy_eV_per_atom": 3.42, "band_gap_eV": 0.61, "gap_is_direct": true, "least_direct_gap_eV": 0.61, "density_g_per_cm3": 5.38, "volume_Å3_per_atom": 25.77, "magnetic_order": "none", "dimensions_of_bonding": 3, "is_polar": true, "nearest_neighbours_Å": {"In–S": 2.48, "Ag–S": 2.5, "In–Se": 2.58}, "neighbours": {"Ag": "2 S at 2.50 and 2.54 Å and 2 Se at 2.64 and 2.70 Å [AgS₂Se₂ tetrahedron, angles 100 to 116°]", "In": "2 S at 2.48 and 2.49 Å and 2 Se at 2.58 and 2.59 Å [InS₂Se₂ tetrahedron]", "Se": "2 In at 2.58 and 2.59 Å and 2 Ag at 2.64 and 2.70 Å", "S": "2 In at 2.48 and 2.49 Å and 2 Ag at 2.50 and 2.54 Å"}, "shortest_distances_of_other_pairs_Å": {"Ag–Ag": 3.95}, "lowest_mixture_of_other_formulas": [{"formula": "AgIn5S8", "space_group": "F-43m", "share_of_atoms": 0.438, "formation_energy_eV_per_atom": -0.731, "structure_is_from": "the Materials Project"}, {"formula": "AgInSe2", "space_group": "I-42d", "share_of_atoms": 0.375, "formation_energy_eV_per_atom": -0.499, "structure_is_from": "the Materials Project"}, {"formula": "Ag2Se", "space_group": "P2_12_12_1", "share_of_atoms": 0.188, "formation_energy_eV_per_atom": -0.125, "structure_is_from": "the Materials Project"}], "energy_above_that_mixture_meV_per_atom": 5}, "structure": {"cell": {"a": 8.453, "b": 8.481, "c": 7.111, "beta": 126.01}, "sites": [["Ag", "4a", 0, 0.1519, 0], ["In", "4a", 0.0113, 0.3753, 0.504], ["Se", "4a", 0.1328, 0.1187, 0.746], ["S", "4a", 0.1329, 0.3884, 0.2602]], "relaxed_in": "r²SCAN+rVV10", "before_relaxation": {"source": "a calculated one from the Open Quantum Materials Database", "space_group": "Cc", "cell": {"a": 8.582, "b": 8.582, "c": 7.232, "beta": 125.65}, "sites": [["Ag", "4a", 0, 0.1358, 0], ["In", "4a", 0.0172, 0.3806, 0.4999], ["Se", "4a", 0.1398, 0.1263, 0.7503], ["S", "4a", 0.133, 0.3807, 0.2498]]}}, "notes_on_the_results": {"notes": ["DFT reaches this structure both by itself and after a learned potential has taken the relaxation's first steps. No distortion of lower symmetry was looked for, except any that an order of spins or orbitals brings, so the crystal may be unstable against one.", "With a gap as narrow as this crystal's, r²SCAN+rVV10 can put the wrong valley lowest, as it does in Ge.", "Through its 2 Se and 2 S, Ag shares corners with 4 Ag (Ag–S/Se–Ag 103 to 111°) and 8 In. Through its 2 Se and 2 S, In shares corners with 8 Ag and 4 In (In–S/Se–In 107 to 113°).", "Another structure of this formula, one from the Materials Project in space group I2_12_12_1, lies 1 meV per atom above the crystal, which counts as a tie, and has nearly the same volume.", "No moments survive from a start with parallel spins.", "The band gap is direct, at Γ."]}, "run_times": {"relaxation_and_ground_state": ["The learned potential PET-MAD, first guess at the structure, which DFT may not use (8 atoms): 11 s on 4 vCPUs (Intel Xeon).", "r²SCAN+rVV10 single point, 3 runs (8 atoms): from 15 s (48 k-points, spin-polarised) to 20 s (200 k-points) on 4 vCPUs (AMD EPYC), summing to 50 s.", "r²SCAN+rVV10 single point, 2 runs (8 atoms, 256 k-points): 8 to 10 s each on 16 vCPUs (AMD EPYC).", "r²SCAN+rVV10 relaxation (8 atoms, 100 k-points, 5 steps): 7 s on 16 vCPUs (AMD EPYC).", "r²SCAN+rVV10 relaxation (8 atoms, 48 k-points, 5 steps): 15 s on 4 vCPUs (AMD EPYC).", "r²SCAN+rVV10 single point with band energies (8 atoms, 120 k-points, bands at 172 k-points): 17 s on 16 vCPUs (AMD EPYC).", "r²SCAN+rVV10 single point with band energies (8 atoms, 120 k-points, bands at 5 k-points): 17 s on 4 vCPUs (AMD EPYC).", "Together these used 17 vCPU-minutes."]}}